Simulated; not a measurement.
{"formula": "GeSi", "space_group": "F-43m", "property": "a dopant's or impurity's charge states, levels and formation energy", "of": {"defect": "interstitial Fe"}, "series": ["Guests between the atoms in GeSi (F-43m)", "Fe between the atoms in different crystals"], "results": {"r²SCAN": {"method": {"name": "r²SCAN supercell at one k-point, searched from several starting structures in PBEsol, corrected for its size, and set against HSE06's band edges, with the energies of the states that are stable or nearly so from a larger supercell of 128 atoms at four k-points", "program": "VASP 6.6.1 for the supercells and the alignment of the band edges, and our DFT code for the host's permittivities, gap in HSE06 and competing phases, with our own scripts for the search, the relaxations and the size correction", "known_error": "As it's run here, against 10 measured levels of interstitials (all in Si or Ge), this method was 0.08 eV off on average, or 7% of the gap (18% at worst), where guessing mid-gap is 27% off. Any that it didn't find in the gap (2) count as at its edge. That passed our mark. The tests of the method as it's run here weren't blind: the calculation, and our rules for which values count, were refined after results on those cases had been seen, though nothing was fitted to them. Formation energies were checked only for 8 interstitial 3d metals in Si, and were 0.43 eV (16%) from measured ones on average, and mostly too low.", "formation_energies": "They are VASP's, all lowered by 0.02 eV, which is our DFT code's difference from it on single points at a charge of 0, each with its own elements. That is because VASP's PAW files here are lighter."}, "values": {"host_band_gap_in_HSE06_eV": 1.09, "stable_charges": [1, 0], "further_charges_may_be_stable": true, "transition_levels": [{"charges": "+1/0", "above_valence_band_eV": 0.33, "below_conduction_band_eV": 0.76}], "formation_energy_with_fermi_level_at_valence_band_top_eV": {"+1": 2.39, "0": 2.72, "-1": 4.17}, "formation_energy_with_fermi_level_in_mid_gap_eV": 2.72, "growth_for_these_energies": {"favours_the_defect": "most", "chemical_potentials_from_elements_at_0_K_eV": {"Fe": -0.84}, "in_equilibrium_with": ["the phases into which the crystal would decompose, in its place", "elemental Si", "solid FeSi₂ from the Materials Project"]}, "unpaired_electrons": {"+1": 3, "0": 2}, "capture_of_a_carrier": {"check_of_the_relaxation_energy": {"method": "r²SCAN in VASP, on its own structures, corrected for each cell's size", "in_the_first_supercell_at_one_k_point_eV": 0.1, "in_128_atoms_with_four_k_points_eV": 0.1}, "charge_before": 1, "captures": "electron", "zero_phonon_line_eV": 0.76, "relaxation_energy_eV": 0.1, "mean_phonon_energy_meV": 32, "huang_rhys_factor": 3.1, "classical_barrier_to_nonradiative_capture_eV": 1.14, "emission_peak_if_radiative_eV": 0.67, "emission_width_at_300_K_eV": 0.18}}, "bader_charges": {"method": "Bader's partition of r²SCAN's density in our DFT code, on VASP's structures and spins, in units of e. They are usually much smaller than formal charges.", "by_the_cell's_charge": {"+1": {"guest": 0.4, "nearest_neighbours": [{"element": "Ge", "count": 6, "mean_charge": -0.37, "in_the_perfect_crystal": -0.35}, {"element": "Si", "count": 4, "mean_charge": 0.2, "in_the_perfect_crystal": 0.35}]}, "0": {"guest": 0.22, "nearest_neighbours": [{"element": "Ge", "count": 6, "mean_charge": -0.4, "in_the_perfect_crystal": -0.35}, {"element": "Si", "count": 4, "mean_charge": 0.28, "in_the_perfect_crystal": 0.35}]}}}, "second_code": {"method": "Our DFT code repeated the stable states in r²SCAN as single points on VASP's structures and spins, with its own PAW files and its own energies of the elements. It then searched each for a lower electronic state, with the spin free and the atoms held. The structures, the band edges, any change in a larger supercell and any hydrogen-like estimate are taken from the first calculation, so those aren't checked.", "levels_above_valence_band": {"(+1/0)": {"VASP_eV": 0.33, "dft_eV": 0.33, "difference_as_percent_of_the_gap": -0.1}}, "formation_energy_from_the_elements_in_mid_gap": {"VASP_eV": 1.9, "dft_eV": 1.88, "difference_as_percent": -1.0}, "search_by_charge": {"+1": "It found no state more than 0.05 eV lower.", "0": "It found no state more than 0.05 eV lower."}}}, "HSE06": {"method": {"name": "HSE06 supercell at one k-point, with the atoms relaxed from where r²SCAN left them after a search in PBEsol, and corrected for its size, with r²SCAN's changes of energy in a larger supercell of 128 atoms at four k-points", "program": "Our DFT code, after the semilocal runs in VASP 6.6.1, with our own scripts for the search, the relaxations and the size correction", "known_error": "As it's run here, against 9 measured levels of interstitials (all in Si or Ge), this method was 0.13 eV off on average, or 12% of the gap (28% at worst), where guessing mid-gap is 26% off. Any that it didn't find in the gap (2) count as at its edge. That missed our pass mark, since it lacked over a fifth of the levels. It gave no value for 1 more. The tests of the method as it's run here weren't blind: the calculation, and our rules for which values count, were refined after results on those cases had been seen, though nothing was fitted to them."}, "values": {"host_band_gap_eV": 1.09, "stable_charges": [1, 0], "transition_levels": [{"charges": "+1/0", "above_valence_band_eV": 0.66, "below_conduction_band_eV": 0.44}], "capture_of_a_carrier": {"charge_before": 0, "captures": "hole", "zero_phonon_line_eV": 0.66, "relaxation_energy_eV": 0.12, "mean_phonon_energy_meV": 37, "huang_rhys_factor": 3.3, "classical_barrier_to_nonradiative_capture_eV": 0.57, "emission_peak_if_radiative_eV": 0.53, "emission_width_at_300_K_eV": 0.2}}}, "DD-RSH-CAM": {"method": {"name": "DD-RSH-CAM supercell at one k-point, with the atoms relaxed from where r²SCAN left them after a search in PBEsol, and corrected for its size, with r²SCAN's changes of energy in a larger supercell of 128 atoms at four k-points", "program": "Our DFT code, after the semilocal runs in VASP 6.6.1, with our own scripts for the search, the relaxations and the size correction", "known_error": "As it's run here, against 9 measured levels of interstitials (all in Si or Ge), this method was 0.23 eV off on average, or 20% of the gap (54% at worst), and mostly too high, where guessing mid-gap is 26% off. Any that it didn't find in the gap (2) count as at its edge. That missed our pass mark, since it lacked over a fifth of the levels. It gave no value for 1 more. The tests of the method as it's run here weren't blind: the calculation, and our rules for which values count, were refined after results on those cases had been seen, though nothing was fitted to them."}, "values": {"host_band_gap_eV": 1.01, "stable_charges": [2, 1, 0], "transition_levels": [{"charges": "+2/+1", "above_valence_band_eV": 0.15, "below_conduction_band_eV": 0.86}, {"charges": "+1/0", "above_valence_band_eV": 0.95, "below_conduction_band_eV": 0.06, "doubt": "One of its states may have a widely spread carrier, so it is less sure"}]}}}, "agreement": "The functionals r²SCAN, HSE06 and DD-RSH-CAM agree that this defect can turn positive (a donor level), but not on its charges: in r²SCAN and HSE06 it is stable at a charge of +1 and 0; in DD-RSH-CAM at +2, +1 and 0. A level counts here however deep it is, and needn't dope the crystal. Further charges may be stable in r²SCAN. The one level that can be compared is (+1/0): r²SCAN, HSE06 and DD-RSH-CAM put it 30%, 61% and 94% of the way up their gaps, and differ by 64% of the gap. These results aren't independent: the hybrids start from r²SCAN's structures and spins, or from each other's, and try no other charge, and r²SCAN takes HSE06's band edges.", "formation_energy_from_the_elements_in_mid_gap": {"about": "The guest comes from its element at 0 K, and any atom that it replaces returns to its own, so no compound limits their chemical potentials. The Fermi level is in the middle of HSE06's gap, and each method has its own lowest charge there. The elements have r²SCAN's structures and magnetic orders in each method, but for weak moments and moves worth under 0.05 eV, and any change that r²SCAN found in a larger supercell is added in each. Unless it's noted otherwise, the r²SCAN and rev-vdW-DF2 values are VASP's, shifted by our DFT code's difference from it on single points in r²SCAN. The HSE06 value comes from the same code and supercells as its levels, with no dispersion forces. The rev-vdW-DF2 value comes from single points in VASP on r²SCAN's structures and spins, at each charge within 0.5 eV of the lowest in r²SCAN. HSE06's and rev-vdW-DF2's formation energies haven't been checked against measurements. The charge in mid-gap is 0 in r²SCAN, +1 in HSE06, 0 in rev-vdW-DF2. HSE06's value rests on elemental Fe, and a hybrid is poorly suited to a magnetic metal.", "r²SCAN": {"program": "VASP, shifted towards our DFT code", "charge": 0, "energy_eV": 1.88}, "HSE06": {"program": "our DFT code", "charge": 1, "energy_eV": 1.76, "by_charge_with_fermi_level_at_valence_band_top_eV": {"+1": 1.21, "0": 1.87}}, "rev-vdW-DF2": {"program": "VASP, shifted towards our DFT code", "charge": 0, "energy_eV": 1.81}, "agreement": {"on_the_sign": "they agree", "spread_eV": 0.12, "spread_as_percent_of_the_mean_size": 7}}, "explaining_quantities": {"about": "These are for the first supercell, and the charges that came out stable, except those whose energy is only an estimate. Each functional relaxes from the last one's structure, and stops once it's predicted to gain under 8 meV more (16 in r²SCAN, after its first step), so distances may be a few hundredths of an Å off its own minimum, or still the last one's. One k-point can split bonds that should be equal, by as much as 6% for a soft centre in a narrow gap, and so a splitting of that size doesn't show a real distortion. A guest's move off its site may be false too. Orbitals are Kohn–Sham ones at the supercell's one k-point, which misses the band edges, and count from that functional's own valence-band top with no correction for the cell's charge, so they aren't transition levels. The nearest atoms needn't all be bonded.", "host_band_edges_on_r²SCAN's_structure_with_the_mean_potentials_aligned": {"r²SCAN": {"valence_band_top_eV": 0.0, "conduction_band_bottom_eV": 0.78}, "HSE06": {"valence_band_top_eV": -0.21, "conduction_band_bottom_eV": 0.89}}, "host_static_permittivity_in_r²SCAN_principal_values": [13.0, 13.0, 13.0], "r²SCAN": {"moments_and_shares": "within VASP's atomic spheres", "by_charge": {"+1": {"nearest_atoms_Å": {"Si": [2.41, 2.41, 2.45, 2.45], "Ge": [2.73, 2.81, 2.82, 2.82, 2.82, 2.87]}, "largest_move_of_a_host_atom_Å": 0.08, "the_cell's_moment_μB": 3, "moment_on_the_guest_μB": 2.56, "highest_filled_orbital": {"eV": -0.17, "percent_on_the_guest": 4}, "lowest_empty_orbital": {"eV": 0.46, "percent_on_the_guest": 64}}, "0": {"no_atom_moved_in_this_functional": true, "nearest_atoms_Å": {"Si": [2.37, 2.39, 2.44, 2.44], "Ge": [2.77, 2.78, 2.78, 2.79, 2.79, 2.83]}, "largest_move_of_a_host_atom_Å": 0.03, "the_cell's_moment_μB": 2, "moment_on_the_guest_μB": 2.06, "highest_filled_orbital": {"eV": 0.17, "percent_on_the_guest": 56}, "lowest_empty_orbital": {"eV": 1.06, "percent_on_the_guest": 21}}}}, "HSE06": {"moments_and_shares": "Hirshfeld's and Voronoi's, in our DFT code", "by_charge": {"+1": {"nearest_atoms_Å": {"Si": [2.43, 2.44, 2.48, 2.48], "Ge": [2.72, 2.81, 2.81, 2.81, 2.81, 2.86]}, "largest_move_of_a_host_atom_Å": 0.1, "the_cell's_moment_μB": 3, "moment_on_the_guest_μB": 2.7, "highest_filled_orbital": {"eV": -0.27, "percent_on_the_guest": 1}, "lowest_empty_orbital": {"eV": 1.36, "percent_on_the_guest": 9}}, "0": {"nearest_atoms_Å": {"Si": [2.37, 2.39, 2.44, 2.44], "Ge": [2.77, 2.79, 2.8, 2.8, 2.8, 2.84]}, "largest_move_of_a_host_atom_Å": 0.03, "the_cell's_moment_μB": 2, "moment_on_the_guest_μB": 2.18, "highest_filled_orbital": {"eV": 0.14, "percent_on_the_guest": 38}, "lowest_empty_orbital": {"eV": 1.46, "percent_on_the_guest": 7}}}}, "DD-RSH-CAM": {"moments_and_shares": "Hirshfeld's and Voronoi's, in our DFT code", "by_charge": {"+2": {"nearest_atoms_Å": {"Si": [2.5, 2.5, 2.51, 2.51], "Ge": [2.79, 2.8, 2.81, 2.84, 2.84, 2.87]}, "largest_move_of_a_host_atom_Å": 0.12, "the_cell's_moment_μB": 4, "moment_on_the_guest_μB": 3.53, "highest_filled_orbital": {"eV": -0.31, "percent_on_the_guest": 0}, "lowest_empty_orbital": {"eV": 0.98, "percent_on_the_guest": 22}}, "+1": {"nearest_atoms_Å": {"Si": [2.44, 2.45, 2.5, 2.5], "Ge": [2.73, 2.81, 2.81, 2.82, 2.82, 2.87]}, "largest_move_of_a_host_atom_Å": 0.12, "the_cell's_moment_μB": 3, "moment_on_the_guest_μB": 2.98, "highest_filled_orbital": {"eV": -0.26, "percent_on_the_guest": 1}, "lowest_empty_orbital": {"eV": 1.27, "percent_on_the_guest": 8}}, "0": {"nearest_atoms_Å": {"Si": [2.43, 2.44, 2.48, 2.52], "Ge": [2.76, 2.77, 2.82, 2.82, 2.84, 2.84]}, "largest_move_of_a_host_atom_Å": 0.13, "the_cell's_moment_μB": 2, "moment_on_the_guest_μB": 2.93, "highest_filled_orbital": {"eV": 0.93, "percent_on_the_guest": 8}, "lowest_empty_orbital": {"eV": 1.32, "percent_on_the_guest": 8}}}}}, "structure": {"host": {"relaxed_in": "r²SCAN", "relaxed_by": "our DFT code", "cell": {"a": 5.547}, "sites": [["Ge", "4a", 0, 0, 0], ["Si", "4c", 0.25, 0.25, 0.25]], "starting_structure": "a calculated one from the Materials Project"}, "defect_in_r²SCAN": {"supercell_vectors_Å": [[-8.32, 0.0, 8.32], [0.0, 8.32, 8.32], [-8.32, 8.32, 0.0]], "the_16_nearest_atoms_from_the_guest_by_charge_Å": {"+1": [["Si", 1.37, -1.43, 1.37], ["Si", -1.38, -1.43, -1.38], ["Si", -1.45, 1.36, 1.44], ["Si", 1.45, 1.36, -1.45], ["Ge", 0.0, 2.73, 0.0], ["Ge", -0.02, -0.04, 2.81], ["Ge", 2.82, -0.04, -0.02], ["Ge", -2.82, -0.04, 0.02], ["Ge", 0.02, -0.04, -2.82], ["Ge", 0.0, -2.87, 0.0], ["Si", 1.39, 4.11, 1.39], ["Si", -1.4, 4.11, -1.4], ["Si", 1.4, 1.35, 4.17], ["Si", 4.17, 1.35, 1.39], ["Si", -4.17, 1.35, -1.4], ["Si", -1.4, 1.35, -4.17]], "0": [["Si", 1.38, -1.35, 1.38], ["Si", -1.38, -1.36, -1.39], ["Si", -1.39, 1.44, 1.39], ["Si", 1.39, 1.44, -1.4], ["Ge", 0.0, -2.77, 0.0], ["Ge", -2.78, 0.02, 0.0], ["Ge", 2.78, 0.02, -0.01], ["Ge", -0.01, 0.02, 2.79], ["Ge", 0.01, 0.02, -2.79], ["Ge", 0.0, 2.83, 0.0], ["Si", -1.39, -4.13, 1.39], ["Si", 1.39, -4.13, -1.4], ["Si", -4.15, -1.36, 1.39], ["Si", 4.15, -1.36, -1.4], ["Si", -1.4, -1.36, 4.15], ["Si", 1.4, -1.36, -4.16]]}}}, "notes": {"on all the methods": ["Charges from +4 to −2 were calculated, in a supercell of 54 atoms whose images lie 11.8 Å apart. There, at one mean-value k-point, away from Γ, VASP relaxed 88 defect structures with PBEsol, and then, with r²SCAN, the best at each charge that the defect held. A relaxation stops, often at its first step in the second functional, once it is predicted to gain under 4 meV more in the first or 8 meV in the second (16 after its first step), and that gain is counted. One that runs out of steps may have up to 50 meV left. The size correction (after Kumagai and Oba) uses a static permittivity of 13.0. Of the structures in PBEsol, 48 began from random places, at charges of +2, +1, 0 and −1, and five of these came to no usable end. Where PBEsol left other forms near the best there, the lowest few were relaxed in r²SCAN too. Last, two in PBEsol began from the best structure of a nearby charge. That stage found no clearly lower state that is counted.", "Only its likeliest places and some random ones were calculated, so a lower one may have been missed.", "A guest that takes a host atom's site, and leaves that atom between the others, can count as this defect too, but the search often misses such forms. The values aren't compared with those of the two as separate defects, which may cost less.", "Only the nearest neighbours are listed, so longer bonds may be left out.", "Every value leaves out spin–orbit coupling, which in r²SCAN narrows the host's gap by 0.06 eV (7%).", "The host was relaxed with its symmetry kept. On a coarser k-mesh that both codes took, VASP's gap with the supercell's PAW files differs from our DFT code's in HSE06 by +0.009 eV (+0.9%), and in DD-RSH-CAM by +0.058 eV (+5.8%). The conduction-band bottom is set by our DFT code's gap, so depths below it from VASP's cells would change by as much against VASP's own.", "DD-RSH-CAM's share of exact exchange comes from the electronic permittivity in r²SCAN, and wasn't made self-consistent. Fitted to the screening in the random-phase approximation on r²SCAN's bands, its inverse range is 1.22 Å⁻¹.", "The search can still miss a lower structure. In 91 settled defects of a random sample, twelve further random starting structures at each charge that they held lowered the least energy at some Fermi level by over 0.1 eV in 11, in r²SCAN's first supercell. The median of those falls was 0.4 eV (17% of the gap), and the largest 1.9 eV. Counting unstable charges too, 27 of 424 states fell by over 0.1 eV. This record's values include no such further random structures.", "To scale any error here, 0.1 eV is 9.1% of this crystal's gap in HSE06. The tests and other runs of ours that the methods' notes cite mostly used earlier builds of the programs."], "on r²SCAN": ["Aligned by the mean electrostatic potential, HSE06's valence-band top lies 0.21 eV below r²SCAN's, and its conduction-band bottom 0.11 eV above r²SCAN's, whose gap is 0.78 eV with the supercell's settings. Unless it is said below, a deep level stays put while those edges move, so its depth changes by that edge's shift.", "With r²SCAN, VASP also relaxed the states that are stable or nearly so in a larger supercell, of 128 atoms whose images lie 15.7 Å apart, and corrected them likewise. That changed their energies by +0.09 eV at +1 and +0.02 eV at 0. In that cell they and the perfect crystal were last relaxed with four k-points in place of one, which by itself changed their energies by up to 0.05 eV. The results include those changes, while the structures and the relaxation that follows a capture are the first cell's. Any other charge takes the change of the nearest one that was repeated. Counting from the valence-band top, the first cell alone gave (+1/0) at 0.40 eV.", "No negative state was found to be stable in the gap (though the crossing (0/−1) lies only 0.36 eV inside the conduction band).", "At a charge of +1, with three unpaired electrons and 90% of the atoms' spin on one Fe, it has 4 Si at 2.41 to 2.45 Å and 6 Ge at 2.73 to 2.87 Å. At a charge of 0, with two unpaired electrons and 92% of the atoms' spin on one Fe, it has 4 Si at 2.37 to 2.44 Å and 6 Ge at 2.77 to 2.83 Å.", "These energies put the crystal 14 meV per atom above its competing phases of other formulas, which is within the functional's error, so it is taken as level with them, which narrows the chemical potentials' range or fixes them. From its element at 0 K, whatever else that would form, it costs 0.84 eV less.", "At a charge of +1 the defect can capture an electron from the conduction-band bottom, which frees 0.76 eV. The atoms then move, by 1.4 amu^½ Å in mass-weighted distance, and give 0.10 eV to phonons, so the emission peaks at 0.67 eV. By the forces that set off that motion, the phonons' mean energy is 32 meV, and so the Huang–Rhys factor is 3.1. That makes the band 0.13 eV wide at half its height in the cold, and 0.18 eV at 300 K. The two states' parabolas cross 1.1 eV up, which is the classical barrier to capture without light. Any error in HSE06's gap passes into these energies. Stiff modes rule the phonons' mean energy, so the Huang–Rhys factor is a lower bound. This isn't the light of a transition within Fe's own d or f shells, which wasn't calculated. In our tests of an earlier version of this method in GaN, emission peaks were 0.15 to 0.9 eV too low, or 4 to 26% of its gap.", "Where Fe has a partly filled d or f shell, its levels are less sure, since r²SCAN misplaces such a shell. At a charge of +2 a state with two unpaired electrons lay lowest in PBEsol, but had some of its charge in a band. So the one that was kept, with four unpaired electrons, may be an excited state, and that charge more stable than it seems. At a charge of +3 a state with three unpaired electrons lay lowest in PBEsol, but had some of its charge in a band. So the one that was kept, with five unpaired electrons, may be an excited state, and that charge more stable than it seems.", "With the Fermi level at the valence-band top, the formation energy is 6.38 eV at a charge of −2. By these runs that charge is never stable, and in a larger cell the defect may not keep it.", "No formation energy is given at a charge of +4, +3 or +2, where the spin that lay lowest in PBEsol had some of its charge in a band, so that the one that was kept may be an excited state.", "At a charge of −1, where it isn't stable, the last carriers may be the band's own, which only so small a cell holds near the defect.", "The chemical potentials rest on energies at 0 K in r²SCAN, by our DFT code, of the elements, the host and any competing phases, each relaxed within its symmetry and searched for lower magnetic states in small cells. Those phases were picked from lists of known and predicted crystals by earlier calculations and learned potentials' estimates, so one may have been missed. Unmeasured cells that seem to be only the host with a little of the guest weren't counted."], "on HSE06": ["Our DFT code then relaxed the perfect cell and eleven of the defect's structures in HSE06, on the same lattice. The perfect cell's atoms hardly moved. The valence-band top is the perfect cell's highest level, moved by HSE06's step from its k-point to the true top, and the gap of 1.1 eV is HSE06's by our DFT code.", "At each structure's end our DFT code searched for a lower electronic state, with the net spin free. The atoms were held in that search, so it can miss a state that is lower only once they have moved. At a charge of −2 the state that counts is that search's, with opposed moments and no net spin, and lies 0.52 eV below the state with no net spin from which the search began, which is part of its gain on relaxing.", "With r²SCAN, VASP also relaxed the states that are stable or nearly so in a larger supercell, of 128 atoms whose images lie 15.7 Å apart, and corrected them likewise. That changed their energies by +0.09 eV at +1 and +0.02 eV at 0. In that cell they and the perfect crystal were last relaxed with four k-points in place of one, which by itself changed their energies by up to 0.05 eV. HSE06 wasn't run in that cell, and its energies at those charges are given the same changes. Any other charge takes the change of the nearest one that was repeated.", "As the Fermi level rises through the gap, the defect's charge goes from +1 to 0. (+1/0) lies 0.66 eV above the valence-band top and 0.44 eV below the conduction-band bottom. No negative state was found to be stable in the gap (though the crossing (0/−1) lies only 0.34 eV inside the conduction band).", "Counting from the valence-band top, the study from r²SCAN's energies, in the same gap, has (+1/0) at 0.33 eV.", "At a charge of +1, with three unpaired electrons and 90% of the atoms' spin on one Fe, it has 4 Si at 2.43 to 2.48 Å and 6 Ge at 2.72 to 2.86 Å. At a charge of 0, with two unpaired electrons and 90% of the atoms' spin on one Fe, it has 4 Si at 2.37 to 2.44 Å and 6 Ge at 2.77 to 2.84 Å.", "In HSE06 some of the charge is in a band at a charge of +4 and +3, so those are left out.", "The defect's own relaxation in HSE06 gained 0.04 eV at +2, 0.02 eV at +1, 0.01 eV at 0, 0.01 eV at −1 and 0.53 eV at −2.", "At a charge of 0 the defect can capture a hole from the valence-band top, which frees 0.66 eV. The atoms then move, by 1.4 amu^½ Å in mass-weighted distance, and give 0.12 eV to phonons, so the emission peaks at 0.53 eV. By the forces that set off that motion, the phonons' mean energy is 37 meV, and so the Huang–Rhys factor is 3.3. That makes the band 0.16 eV wide at half its height in the cold, and 0.20 eV at 300 K. The two states' parabolas cross 0.57 eV up, which is the classical barrier to capture without light. Any error in HSE06's gap passes into these energies. Stiff modes rule the phonons' mean energy, so the Huang–Rhys factor is a lower bound. This isn't the light of a transition within Fe's own d or f shells, which wasn't calculated. This hybrid's light, as it's calculated here, wasn't checked against measurement. This capture's relaxation rests on one k-point in the first supercell, and has no usable check on more. ", "Where Fe has a partly filled d or f shell, its levels are less sure, since its starting structures and spins come from semilocal functionals, and a hybrid too can misplace such a shell."], "on DD-RSH-CAM": ["Our DFT code then relaxed the perfect cell and eleven of the defect's structures in DD-RSH-CAM, on the same lattice. The perfect cell's atoms hardly moved. The valence-band top is the perfect cell's highest level, moved by DD-RSH-CAM's step from its k-point to the true top, and the gap of 1.0 eV is DD-RSH-CAM's by our DFT code. DD-RSH-CAM's share of exact exchange falls from 100% at short range to 8% at long range, which is the inverse of the crystal's electronic permittivity, and is half way between at 0.4 Å.", "A carrier is widely spread in the hybrid. Such an electron's level is less sure, and for interstitial 3d metals in Si has come out too shallow.", "At each structure's end our DFT code searched for a lower electronic state, with the net spin free. The atoms were held in that search, so it can miss a state that is lower only once they have moved. At a charge of −2 it found a state 2.24 eV lower, with a net moment of 2.0 μB, which isn't counted, since a carrier is in a band or a wide orbital there, which gains too much by exchange with itself in so small a cell.", "With r²SCAN, VASP also relaxed the states that are stable or nearly so in a larger supercell, of 128 atoms whose images lie 15.7 Å apart, and corrected them likewise. That changed their energies by +0.09 eV at +1 and +0.02 eV at 0. In that cell they and the perfect crystal were last relaxed with four k-points in place of one, which by itself changed their energies by up to 0.05 eV. DD-RSH-CAM wasn't run in that cell, and its energies at those charges are given the same changes. Any other charge takes the change of the nearest one that was repeated.", "As the Fermi level rises through the gap, the defect's charge goes from +2 to +1, then 0. (+2/+1) lies 0.15 eV above the valence-band top and 0.86 eV below the conduction-band bottom. (+1/0) lies 0.95 eV above the valence-band top and 0.06 eV below the conduction-band bottom. No negative state was found to be stable in the gap (though the crossing (0/−1) lies only 0.26 eV inside the conduction band).", "Counting from the valence-band top, the study from r²SCAN's energies, in HSE06's gap of 1.1 eV, has (+1/0) at 0.33 eV. That puts (+1/0) 0.76 eV below HSE06's conduction-band bottom.", "At a charge of +2, with four unpaired electrons and 88% of the atoms' spin on one Fe, it has 4 Si at 2.51 Å and 6 Ge at 2.79 to 2.87 Å. At a charge of +1, with three unpaired electrons and 95% of the atoms' spin on one Fe, it has 4 Si at 2.44 to 2.50 Å and 6 Ge at 2.73 to 2.87 Å. At a charge of 0, with two unpaired electrons and 76% of the atoms' spin on one Fe, it has 4 Si at 2.43 to 2.52 Å and 6 Ge at 2.76 to 2.84 Å.", "In DD-RSH-CAM some of the charge is in a band at a charge of +4 and +3, so those are left out.", "The defect's own relaxation in DD-RSH-CAM gained 0.14 eV at +2, 0.05 eV at +1, 0.14 eV at 0, 0.14 eV at −1 and 0.35 eV at −2. At a charge of 0 a carrier has a wide orbital, which in so small a cell gains up to 0.14 eV too much by exchange with itself, so it may be bound that much less.", "Where Fe has a partly filled d or f shell, its levels are less sure, since its starting structures and spins come from semilocal functionals, and a hybrid too can misplace such a shell. That near the valence-band top, and at so high a charge, (+2/+1) may not lie in the gap at all, given the error of the correction for the cell's size."]}, "run_times": ["HSE06 single point, with a search for lower states, in our DFT code, 2 runs (54 to 55 atoms): 17 to 26 s each on one H200.", "HSE06 relaxation, with a search for lower states, in our DFT code, 13 runs (54 to 55 atoms): 9 to 48 s each on one H200.", "HSE06 band edges of the host in our DFT code (2 atoms): 6 s on 16 vCPUs (AMD EPYC).", "DD-RSH-CAM single point, with a search for lower states, in our DFT code (54 atoms): 19 s on one H100.", "DD-RSH-CAM relaxation, with a search for lower states, in our DFT code, 12 runs (54 to 55 atoms): 12 to 115 s each on one H200.", "DD-RSH-CAM band edges of the host in our DFT code (2 atoms): 13 s on 16 vCPUs (AMD EPYC).", "DD-RSH-CAM relaxation, with a search for lower states, in our DFT code (55 atoms): 64 s on one H100.", "HSE06 single point of a reference in our DFT code (1 atoms): 43 s on 8 vCPUs (AMD EPYC).", "r²SCAN single point, with a search for lower states, in our DFT code, 3 runs (54 to 55 atoms): 86 to 103 s each on 8 vCPUs (AMD EPYC, Intel Xeon).", "r²SCAN single point of a reference in our DFT code (1 atoms): 4 s on 8 vCPUs (AMD EPYC)."]}